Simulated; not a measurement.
{"material": "amorphous Pr₀.₇Al₀.₃O₁.₅ on 4H-SiC", "family": "amorphous insulators on GaN and silicon carbide", "design": {"channel": "4H-SiC", "host": "Pr", "guest": "Al", "share": 0.3, "nitrogen": 0}, "what": "one cell of amorphous Pr₀.₇Al₀.₃O₁.₅", "formula": "Al12Pr28O60", "method": "Quenched from the melt with the learned potential PET-MAD, which also gave the vibrations, and relaxed with its cell in r²SCAN (our DFT code). The gap with vibrations is from one snapshot, so its difference from the gap at rest is noisy. A gap is at Γ. It passes over one filled level for every 20 anions, and up to as many empty ones that are spread over fewer than ten atoms. The optical permittivity is from r²SCAN in VASP.", "check_against_measurements": {"summary": "Barriers for holes were compared with 18 photoemission values from three groups, mostly of simple oxides on GaN. A change of insulator within one group's values was 0.63 eV off, against 1.03 eV for predicting no change, but among the metal oxides alone it was hardly better than predicting no change. Barriers for electrons failed the same check (1.6 eV off, no better than no change), and oxynitrides, the interface's own dipole and the other properties are unchecked.", "properties": {"barrier for holes": {"bar": "missed, with an error in a change of 0.63 eV, where 0.5 was allowed and predicting no change gives 1.03", "least_change_taken_as_resolved": "0.65 eV"}}, "failed": {"barrier for electrons": "an error in a change of 1.63 eV, against a bar of 0.50 and 1.60 for predicting no change"}}, "known_limit": "Against 12 measured cases on GaN and SiC, ten of this method's conduction edges were within about 0.8 eV, as often high as low. MgO's was about 3 eV too low, and that of an oxide of Al and Ti 1.5 eV too high. So a change in the barrier for electrons between insulators was no better than predicting none. Where our DFT code holds a lanthanide's 4f shell in the core, it uses pslibrary's PAW files with an added f projector. That projector was set by agreement with VASP, so a repeat in VASP isn't wholly independent.", "caveats": ["The learned potential treated Pr as La. DFT has Pr with its 4f shell in the core, so the edges leave out any 4f levels.", "By our own rule, a cell is partly crystallised if its cations' strongest Bragg peak is over half a perfect crystal's. Glassy ones have 0.15 to 0.4 of it, and some lie between.", "The hybrid's gaps of these glasses can miss those of real films by about 2 eV either way. Silica's is 9.9 eV against a measured 8.9 (Afanas'ev and Stesmans, 2000), and MgO's barriers on GaN are 2.3 eV for holes and 0.1 for electrons, against a measured 1.2 and 2.8 (Supardan and colleagues, 2019)."], "quench_ps": 13.8, "partly_crystallised": false, "density_g_cm3": 5.728, "optical_permittivity_zz": 3.86, "gap_ev": {"r2scan": 3.774, "hse06": 4.747, "dielectric_dependent_pbe0": 5.566, "dielectric_dependent_pbe0_with_vibrations": 5.259}, "cations": {"Al": {"anions_around": 4.167, "median_bond_angstrom": 1.778}, "Pr": {"anions_around": 6.821, "median_bond_angstrom": 2.474}}, "largest_force_left_ev_angstrom": 0.029, "structure_from_learned_potential": {"lattice_angstrom": [[11.588, 0.0, 0.0], [0.0, 11.588, 0.0], [0.0, 0.0, 11.588]], "sites_fractional": [["Al", 0.5837, 0.2641, 0.3062], ["O", 0.0615, 0.4735, 0.434], ["O", 0.351, 0.1714, 0.7859], ["Pr", 0.3415, 0.6981, 0.5905], ["Al", 0.231, 0.873, 0.8225], ["Pr", 0.5118, 0.4735, 0.0122], ["Pr", 0.0665, 0.3698, 0.9451], ["Pr", 0.626, 0.5249, 0.3965], ["O", 0.4922, 0.6824, 0.3762], ["O", 0.5504, 0.767, 0.6204], ["O", 0.455, 0.6682, 0.9814], ["Pr", 0.7532, 0.6894, 0.6413], ["O", 0.8065, 0.6126, 0.4621], ["Pr", 0.2607, 0.6786, 0.0165], ["O", 0.6857, 0.1792, 0.2284], ["Pr", 0.778, 0.3617, 0.1374], ["Pr", 0.3222, 0.322, 0.1708], ["O", 0.1449, 0.7327, 0.6035], ["Al", 0.1263, 0.3385, 0.447], ["Pr", 0.7517, 0.4391, 0.8065], ["O", 0.176, 0.0373, 0.5558], ["O", 0.8972, 0.8644, 0.0257], ["Pr", 0.0339, 0.8665, 0.5365], ["O", 0.5512, 0.013, 0.7166], ["Pr", 0.7443, 0.0437, 0.659], ["Al", 0.2297, 0.7806, 0.2884], ["O", 0.1478, 0.8939, 0.346], ["O", 0.1339, 0.7625, 0.8661], ["Pr", 0.0654, 0.6053, 0.7371], ["Al", 0.3874, 0.3256, 0.4656], ["Al", 0.412, 0.9672, 0.2561], ["O", 0.9375, 0.7618, 0.3518], ["Pr", 0.308, 0.0825, 0.9832], ["O", 0.4367, 0.2464, 0.3458], ["Al", 0.8449, 0.1725, 0.9233], ["Al", 0.3767, 0.5873, 0.3381], ["O", 0.3904, 0.5542, 0.1924], ["Pr", 0.9648, 0.9195, 0.8458], ["O", 0.7103, 0.6344, 0.8246], ["O", 0.474, 0.2865, 0.5855], ["Pr", 0.567, 0.8829, 0.4593], ["O", 0.816, 0.9495, 0.2724], ["O", 0.0103, 0.2491, 0.4968], ["O", 0.5248, 0.0265, 0.9707], ["O", 0.3316, 0.078, 0.1924], ["Pr", 0.0796, 0.5188, 0.2308], ["Pr", 0.8781, 0.4232, 0.5049], ["O", 0.7037, 0.2438, 0.6832], ["O", 0.9195, 0.6226, 0.1714], ["O", 0.719, 0.7203, 0.2866], ["O", 0.6501, 0.8148, 0.02], ["O", 0.9273, 0.7744, 0.716], ["Pr", 0.3433, 0.3818, 0.7364], ["O", 0.2548, 0.6635, 0.3798], ["O", 0.893, 0.5164, 0.6708], ["Pr", 0.3727, 0.0544, 0.6288], ["Al", 0.8476, 0.628, 0.3077], ["O", 0.022, 0.0943, 0.2586], ["O", 0.181, 0.3061, 0.3092], ["O", 0.1981, 0.4792, 0.0638], ["O", 0.8997, 0.1411, 0.0625], ["O", 0.9464, 0.0198, 0.6568], ["O", 0.2508, 0.2964, 0.5305], ["O", 0.5814, 0.3917, 0.222], ["O", 0.8147, 0.4734, 0.3048], ["O", 0.9433, 0.524, 0.9088], ["Pr", 0.5591, 0.1877, 0.8564], ["O", 0.3278, 0.8758, 0.9408], ["Al", 0.0227, 0.1925, 0.1416], ["Al", 0.8019, 0.8282, 0.3619], ["O", 0.4041, 0.473, 0.4351], ["Pr", 0.5172, 0.8429, 0.8576], ["O", 0.2912, 0.5742, 0.7267], ["Pr", 0.5366, 0.7363, 0.1663], ["O", 0.3331, 0.8677, 0.7101], ["O", 0.1446, 0.7237, 0.1748], ["O", 0.9522, 0.2267, 0.8344], ["Pr", 0.0828, 0.172, 0.6839], ["O", 0.6994, 0.5116, 0.0341], ["O", 0.1529, 0.0042, 0.8276], ["Pr", 0.8199, 0.127, 0.3649], ["O", 0.7785, 0.0451, 0.8724], ["O", 0.3516, 0.8306, 0.2125], ["O", 0.1483, 0.3673, 0.7664], ["O", 0.535, 0.3974, 0.83], ["Pr", 0.0011, 0.8809, 0.1912], ["O", 0.9826, 0.3416, 0.1537], ["O", 0.558, 0.9293, 0.237], ["Al", 0.6226, 0.3174, 0.5797], ["O", 0.3936, 0.9819, 0.4112], ["O", 0.6604, 0.4656, 0.593], ["Pr", 0.2015, 0.0917, 0.3641], ["O", 0.6759, 0.065, 0.4733], ["O", 0.1539, 0.2027, 0.0624], ["O", 0.7333, 0.2742, 0.9475], ["Pr", 0.8195, 0.6717, 0.9928], ["O", 0.4183, 0.2731, 0.0096], ["O", 0.6685, 0.3037, 0.4313], ["Pr", 0.7001, 0.9942, 0.0847], ["O", 0.7739, 0.8594, 0.5059]]}, "structure_after_r2scan": {"lattice_angstrom": [[11.665, 0.022, -0.17], [0.022, 11.057, -0.29], [-0.17, -0.29, 11.763]], "sites_fractional": [["Al", 0.5939, 0.3064, 0.3027], ["O", 0.0714, 0.4925, 0.5213], ["O", 0.3595, 0.1619, 0.7834], ["Pr", 0.3625, 0.6877, 0.571], ["Al", 0.2452, 0.8329, 0.7908], ["Pr", 0.4977, 0.4533, 0.0352], ["Pr", 0.0477, 0.3662, 0.9349], ["Pr", 0.6108, 0.5671, 0.4316], ["O", 0.4653, 0.6848, 0.3542], ["O", 0.569, 0.7409, 0.5617], ["O", 0.4482, 0.6581, 0.0067], ["Pr", 0.7646, 0.7, 0.6493], ["O", 0.8073, 0.6039, 0.472], ["Pr", 0.2485, 0.6848, 0.0235], ["O", 0.6906, 0.2135, 0.2224], ["Pr", 0.789, 0.4025, 0.1269], ["Pr", 0.2903, 0.2991, 0.1653], ["O", 0.1875, 0.7766, 0.6372], ["Al", 0.1285, 0.3583, 0.4661], ["Pr", 0.7239, 0.4509, 0.8201], ["O", 0.1739, 0.0356, 0.5509], ["O", 0.948, 0.8386, 0.0073], ["Pr", 0.0438, 0.8633, 0.5347], ["O", 0.5627, 0.0237, 0.6481], ["Pr", 0.7708, 0.0607, 0.6482], ["Al", 0.2189, 0.7774, 0.2868], ["O", 0.1391, 0.8972, 0.3457], ["O", 0.1427, 0.7368, 0.8571], ["Pr", 0.0878, 0.5912, 0.7057], ["Al", 0.3938, 0.33, 0.4615], ["Al", 0.3946, 0.9688, 0.2621], ["O", 0.9356, 0.7569, 0.3592], ["Pr", 0.3115, 0.0677, 0.9632], ["O", 0.4477, 0.2728, 0.331], ["Al", 0.8356, 0.152, 0.9221], ["Al", 0.3612, 0.5711, 0.329], ["O", 0.361, 0.5062, 0.1931], ["Pr", 0.9939, 0.9131, 0.8379], ["O", 0.6912, 0.6791, 0.8278], ["O", 0.4793, 0.2958, 0.5816], ["Pr", 0.5794, 0.9278, 0.4632], ["O", 0.8119, 0.953, 0.2764], ["O", 0.017, 0.2481, 0.4915], ["O", 0.5219, 0.0169, 0.957], ["O", 0.3098, 0.0809, 0.2016], ["Pr", 0.0686, 0.5137, 0.2247], ["Pr", 0.8747, 0.4213, 0.5294], ["O", 0.7115, 0.264, 0.6839], ["O", 0.8821, 0.6117, 0.1745], ["O", 0.7117, 0.7175, 0.3111], ["O", 0.6605, 0.8202, 0.049], ["O", 0.9515, 0.7701, 0.6963], ["Pr", 0.3493, 0.3742, 0.7295], ["O", 0.238, 0.6527, 0.3719], ["O", 0.8889, 0.5189, 0.7019], ["Pr", 0.3591, 0.0222, 0.6342], ["Al", 0.849, 0.6165, 0.3243], ["O", 0.0239, 0.0965, 0.2459], ["O", 0.1657, 0.3468, 0.3219], ["O", 0.1715, 0.4782, 0.0545], ["O", 0.8863, 0.1027, 0.0568], ["O", 0.9617, 0.0154, 0.6499], ["O", 0.2591, 0.2897, 0.5209], ["O", 0.6042, 0.4457, 0.2351], ["O", 0.8875, 0.455, 0.3223], ["O", 0.888, 0.4834, 0.9481], ["Pr", 0.5661, 0.1713, 0.8348], ["O", 0.3232, 0.8562, 0.9319], ["Al", 0.0142, 0.1728, 0.1172], ["Al", 0.8036, 0.8351, 0.3719], ["O", 0.4011, 0.4882, 0.4508], ["Pr", 0.5236, 0.8053, 0.884], ["O", 0.3057, 0.5693, 0.7062], ["Pr", 0.5415, 0.7333, 0.1804], ["O", 0.3848, 0.8419, 0.7229], ["O", 0.1264, 0.7185, 0.1761], ["O", 0.9554, 0.1852, 0.8417], ["Pr", 0.0905, 0.169, 0.6834], ["O", 0.6733, 0.5285, 0.0219], ["O", 0.1807, 0.9856, 0.7974], ["Pr", 0.8407, 0.1588, 0.3439], ["O", 0.7586, 0.033, 0.8505], ["O", 0.3371, 0.8247, 0.2081], ["O", 0.1456, 0.3709, 0.7635], ["O", 0.5216, 0.3851, 0.8395], ["Pr", 0.9878, 0.8815, 0.1944], ["O", 0.9801, 0.3276, 0.1289], ["O", 0.5427, 0.9456, 0.2411], ["Al", 0.6246, 0.334, 0.5815], ["O", 0.3831, 0.988, 0.4155], ["O", 0.6563, 0.488, 0.6185], ["Pr", 0.1893, 0.1026, 0.3714], ["O", 0.7153, 0.0956, 0.4633], ["O", 0.1428, 0.1796, 0.0401], ["O", 0.7281, 0.2625, 0.9521], ["Pr", 0.8134, 0.6839, 0.9962], ["O", 0.4139, 0.2563, 0.0233], ["O", 0.6692, 0.3406, 0.4369], ["Pr", 0.6708, 0.0228, 0.0987], ["O", 0.7814, 0.8711, 0.5153]]}, "run_times": ["r²SCAN and HSE06 on the channel's crystal in our DFT code (8 atoms): 8 s on 16 vCPUs (Intel Xeon).", "melt, quench and vibrations of the glass with PET-MAD, 6 runs (100 atoms): 1,704 to 2,248 s each on 4 vCPUs (AMD EPYC).", "r²SCAN relaxation of the glass in our DFT code, 6 runs (100 atoms): 174 to 504 s each on 16 vCPUs (AMD EPYC).", "levels of the glass in our DFT code, once with HSE06 and twice with dielectric-dependent PBE0, 6 runs (100 atoms): 369 to 970 s each on 16 vCPUs (AMD EPYC, Intel Xeon).", "melt and quench of the insulator on the channel with PET-MAD, 10 runs (280 atoms): 522 to 3,411 s each on 16 vCPUs (AMD EPYC, Intel Xeon).", "r²SCAN relaxation of the stack in our DFT code, 10 runs (376 atoms): 216 to 668 s each on 16 vCPUs (AMD EPYC, Intel Xeon)."]}